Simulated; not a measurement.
{"formula": "MoCrPd6", "space_group": "P4/mmm", "property": "relaxed structure and formation energy", "method": {"name": "r²SCAN", "program": "dft", "known_error": "On magnetic metals in our tests, it missed measured formation enthalpies by 0.08 eV per atom and volumes by 2% on average. Its competing phases and elements may have used any of our builds. Put on one zero, their energies agreed within 0.13 meV per atom in nine of ten, but about one magnetic run in fifty ended in another state."}, "notes": ["A learned potential took the relaxation's first steps, and DFT finished it. No distortion of lower symmetry was looked for, except any that an order of spins or orbitals brings, so the crystal may be unstable against one.", "The hull is built from a list of measured and predicted phases of these elements, in the same method. Most of those were relaxed by a learned potential and then loosely by DFT, which in a few left the potential's cell as it was.", "In our tests the cohesive energies of 22 transition metals missed by 0.4 eV per atom on average, and a compound carries its elements' errors in proportion.", "The states at the Fermi level are averaged over about 0.1 eV.", "A label such as Pd1 counts that element's sites, in the structure's order.", "The formation energy is relative to bcc Mo, antiferromagnetic bcc Cr and fcc Pd (ferromagnetic in r²SCAN, unlike the real metal; the moments lower that metal by about 10 meV per Pd atom).", "Our list of phases has no other structure of this formula, so none was compared.", "r²SCAN puts the magnetic metals Cr, Fe and Co too low in energy beside many of their compounds, so one that has been made can seem unstable, most of all where that element is among its competing phases. In our tests, the formation energies of CoSb, Co₂P, Zr₂Co, HfCo₂, FeGe, FeSi and Cr₃Si lay about 0.1 to 0.2 eV per atom above measured ones, but those of Pt's alloys with Cr or Fe (CrPt₃, FePt, FePt₃ and Fe₃Pt) lay about as far below.", "r²SCAN can give a metal moments that are too large, or that the real one lacks, and can choose the wrong order."], "values": {"formation_energy_eV_per_atom": -0.101, "energy_above_hull_meV_per_atom": 21, "cohesive_energy_eV_per_atom": 4.32, "band_gap_eV": 0.0, "states_at_fermi_level_per_eV_per_atom": 0.41, "unenhanced_sommerfeld_coefficient_mJ_per_K2_per_mol_of_atoms": 0.96, "density_g_per_cm3": 10.99, "volume_Å3_per_atom": 14.86, "magnetic_order": "antiferromagnetic", "kind_of_order_is_decided_in_this_method": true, "net_moment_μB_per_formula_unit": 0.0, "dimensions_of_bonding": 3, "is_polar": false, "nearest_neighbours_Å": {"Mo–Pd": 2.73, "Pd–Pd": 2.73, "Cr–Pd": 2.76}, "neighbours": {"Mo": "12 Pd (8 at 2.73 and 4 at 2.76 Å) [cuboctahedron]", "Cr": "12 Pd (4 at 2.76 and 8 at 2.80 Å) [cuboctahedron]", "Pd1": "8 Pd at 2.73 Å and 4 Mo at 2.76 Å [cuboctahedron]", "Pd2": "4 Cr at 2.76 Å and 8 Pd at 2.80 Å [cuboctahedron]", "Pd3": "2 Mo at 2.73 Å, 8 Pd (2 at 2.73, 4 at 2.76 and 2 at 2.80 Å) and 2 Cr at 2.80 Å [cuboctahedron]"}, "shortest_distances_of_other_pairs_Å": {"Mo–Mo": 3.9, "Cr–Cr": 3.9, "Mo–Cr": 3.91}, "lowest_mixture_of_other_formulas": [{"formula": "CrPd3", "space_group": "Pm-3m", "share_of_atoms": 0.5, "formation_energy_eV_per_atom": -0.161, "structure_is_from": "the Materials Project"}, {"formula": "MoPd2", "space_group": "Immm", "share_of_atoms": 0.312, "formation_energy_eV_per_atom": -0.079, "structure_is_from": "the Materials Project"}, {"formula": "MoPd8", "space_group": "I4/mmm", "share_of_atoms": 0.188, "formation_energy_eV_per_atom": -0.092, "structure_is_from": "Alexandria"}], "energy_above_that_mixture_meV_per_atom": 21}, "structure": {"cell": {"a": 3.897, "c": 7.825}, "sites": [["Mo", "1a", 0, 0, 0], ["Cr", "1b", 0, 0, 0.5], ["Pd", "1c", 0.5, 0.5, 0], ["Pd", "1d", 0.5, 0.5, 0.5], ["Pd", "4i", 0, 0.5, 0.2439]], "relaxed_in": "r²SCAN", "before_relaxation": {"source": "a calculated one from the Alexandria database", "space_group": "P4/mmm", "cell": {"a": 3.928, "c": 7.879}, "sites": [["Mo", "1a", 0, 0, 0], ["Cr", "1b", 0, 0, 0.5], ["Pd", "1c", 0.5, 0.5, 0], ["Pd", "1d", 0.5, 0.5, 0.5], ["Pd", "4i", 0, 0.5, 0.2451]]}}, "run_times": {"relaxation_and_ground_state": ["The learned potential PET-OMat, first guess at the structure, which DFT may not use (8 atoms): 11 s on 4 vCPUs (AMD EPYC).", "r²SCAN single point, 10 runs (spin-polarised): from 9 s (8 atoms, 64 k-points) to 35 s (16 atoms, 192 k-points, light settings) on 4 vCPUs, summing to 3.6 min.", "r²SCAN single point, 3 runs (16 atoms, spin-polarised): from 16 s (250 k-points, light settings) to 18 s (392 k-points) on 16 vCPUs (AMD EPYC), summing to 51 s.", "r²SCAN relaxation (8 atoms, 300 k-points, spin-polarised, 5 steps): 13 s on 16 vCPUs (AMD EPYC).", "r²SCAN single point with band energies (16 atoms, 392 k-points, bands at 100 k-points, spin-polarised): 20 s on 16 vCPUs (AMD EPYC).", "Together these used 38 vCPU-minutes."]}}